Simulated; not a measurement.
{"formula": "Dy2ZnS4", "space_group": "Pnma", "property": "point defect", "of": {"defect": "Zn on Dy's site", "site": ["Dy", "4a", 0, 0, 0]}, "method": {"name": "DD-RSH-CAM supercell at one k-point, with the atoms held where r²SCAN left them after a search in PBEsol, and corrected for its size", "program": "VASP 6.6.1, with our DFT code for the band gap and the permittivities, and pydefect 0.10.1 for the correction"}, "notes": ["The remaining notes are on the crystal's structure and ground state.", "Dy is calculated as trivalent, with its 4f electrons held in the core, so their moment and levels are left out. Its PAW file is pslibrary's, regenerated with an added f projector that was set by agreement with VASP.", "The gap in r²SCAN is usually too narrow, but the 4f levels that are left out, above all Pr's and Tb's, can really lie inside a wide gap, and make the real one narrower still."], "caution": "Some of these results are doubtful; see the notes after them.", "structure": {"cell": {"a": 13.49, "b": 7.879, "c": 6.301}, "sites": [["Dy", "4a", 0, 0, 0], ["Dy", "4c", 0.2336, 0.25, 0.4939], ["Zn", "4c", 0.4081, 0.25, 0.911], ["S", "4c", 0.069, 0.25, 0.7419], ["S", "4c", 0.4098, 0.25, 0.2731], ["S", "8d", 0.1681, 0.5154, 0.2454]], "relaxed_in": "r²SCAN", "starting_structure": "a calculated one from the Materials Project"}, "values": {"stable_charges": null, "transition_levels": null}, "ground_state": {"method": "r²SCAN", "program": "our DFT code", "energy_above_hull_meV_per_atom": 19, "magnetic_order_without_4f_moments": "none"}, "notes_on_the_results": {"notes": ["Charges from +3 to −1 were calculated, in a supercell of 56 atoms whose images lie 10.1 Å apart. There, at one mean-value k-point, away from Γ, VASP relaxed 19 defect structures with PBEsol, and then, with r²SCAN, the best at each charge that the defect held. A relaxation stops, often at its first step in the second functional, once it is predicted to gain under 4 meV more in the first or 8 meV in the second, and that gain is counted. One that runs out of steps may have up to 50 meV left. The size correction (after Kumagai and Oba) uses a static permittivity of 12.2 to 14.8 by axis. Of two sites it is on the one that is lowest at a charge of −1, by 0.23 eV in PBEsol. Its other charges were started only there, and on another site its levels may differ.", "VASP then ran DD-RSH-CAM on six of the defect's structures and on the perfect cell, with the atoms held. Those are the states that were stable in r²SCAN or might become so, and the hybrid hasn't tested any other charge. The valence-band top is the perfect cell's highest level, moved by r²SCAN's step from its k-point to the true top, and the gap of 3.9 eV is DD-RSH-CAM's by our DFT code. The 4f electrons of Dy are held in the core, so any band edge, level or trapping that they would bring is left out. DD-RSH-CAM's share of exact exchange falls from 100% at short range to 18% at long range, which is the inverse of the crystal's electronic permittivity, and is half way between at 0.4 Å.", "Its levels in DD-RSH-CAM aren't settled, since not every run finished soundly.", "Counting from the valence-band top, the study from r²SCAN's energies, in HSE06's gap of 3.3 eV, has (+3/0) at 0.55 eV; (0/−1) at 0.68 eV. That puts (+3/0) 2.77 eV and (0/−1) 2.64 eV below HSE06's conduction-band bottom. That study's energy at a charge of 0 isn't plain r²SCAN's, whose self-interaction tends to spread a carrier. The trapped hole's energy is taken from its orbital, as calculated in the same structure without that carrier.", "These further numbers aren't settled. By DD-RSH-CAM's own states, at +3, +2, +1, 0 and −1, the metastable (0/−1) lies 0.74 eV above the valence-band top, and (+3/−1) lies 1.02 eV above the valence-band top.", "The remaining notes are on the crystal's structure and ground state.", "Learned potentials relaxed some other structures of this formula and put them higher, and DFT didn't calculate them, so one may still be lower."], "on_the_method": {"known_error": "This sort of defect wasn't checked systematically, but donors' levels deeper than 0.1 eV were 0.4 eV from measured ones on average, and anion vacancies' 0.2 eV."}}, "run_times": {"this_property": ["Our DFT code, r²SCAN DFPT permittivity and Born charges with their ground state (28 atoms, 24 k-points, 192-point k-mesh for the field's response in a reduced basis): 10 min on 16 vCPUs (Intel Xeon).", "Our DFT code, RPA@r²SCAN dielectric matrix at one q-point with its ground state (28 atoms, 2 k-points, 2,794 empty bands, 100 eV screening cutoff): 3.7 min on 16 vCPUs (AMD EPYC).", "Our DFT code, DD-RSH-CAM single point (28 atoms, 18 k-points): 2.8 min on 32 vCPUs (Intel Xeon).", "Our DFT code, r²SCAN single point (28 atoms, 18 k-points): 33 s on 4 vCPUs (Intel Xeon).", "Our DFT code, HSE06 single point (28 atoms, 18 k-points): 2.7 min on 32 vCPUs (Intel Xeon).", "Our DFT code, r²SCAN single point with band energies (28 atoms, 32 k-points, bands at 4 k-points): 10 s on 16 vCPUs (AMD EPYC).", "Our DFT code, r²SCAN DFPT Γ-point phonons, permittivity and Born charges with their ground state (28 atoms, 24 k-points, 192-point k-mesh for the field's response in a reduced basis): 13 min on 16 vCPUs (AMD EPYC).", "pydefect, finite-size charge corrections, 32 runs: 2 to 5 s each on 4 vCPUs (AMD EPYC), summing to 93 s.", "Its runs, timed or not, include those on the perfect crystal, and the semilocal search for the defect's structures."]}}